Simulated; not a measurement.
{"formula": "Ti6FeNi5", "space_group": "P2/m", "property": "plasma frequency and Fermi velocity", "method": {"name": "r²SCAN", "program": "The DFT code and BoltzTraP2 26.3.1", "known_error": "In our tests on 28 metals, its plasma frequencies missed the measured ones by 13% in the median and were mostly too high, most of all in the magnets Fe and FeSn, at 1.7 and 2.6 times the measured."}, "notes": ["BoltzTraP2 interpolated the bands from 7257 irreducible k-points. The sums over the Fermi surface are at 300 K, without spin–orbit coupling. The plasma frequency is Drude's, unscreened. All electrons are taken to have one mean free path λ, which isn't calculated. Correlations that make electrons heavier are left out.", "These are the figures of the magnetic order that is given, and can change much with that order.", "The remaining notes are on the crystal's structure and ground state.", "r²SCAN puts the magnetic metals Cr, Fe and Co too low in energy beside many of their compounds, so one that has been made can seem unstable, most of all where that element is among its competing phases.", "r²SCAN can give a metal moments that are too large, or that the real one lacks, and can choose the wrong order."], "caution": "The crystal's structure or ground state is in some doubt; see the notes after the results.", "structure": {"cell": {"a": 4.36, "b": 5.838, "c": 6.591, "beta": 107.38}, "sites": [["Ti", "2i", 0, 0.2482, 0], ["Ti", "4o", 0.3593, 0.2484, 0.662], ["Fe", "1d", 0.5, 0, 0], ["Ni", "1e", 0.5, 0.5, 0], ["Ni", "2m", 0.1026, 0, 0.3236], ["Ni", "2n", 0.0994, 0.5, 0.3205]], "relaxed_in": "r²SCAN", "starting_structure": "a calculated one from the Alexandria database"}, "values": {"plasma_frequency_eV": 3.71, "rms_fermi_velocity_1e5_m_per_s": 2.78, "resistivity_times_mean_free_path_1e-16_ohm_m2": 11.3, "lowest_plasma_frequency_eV": 2.73, "highest_plasma_frequency_eV": 4.3, "resistivity_times_mean_free_path_along_best_axis_1e-16_ohm_m2": 8.49, "resistivity_times_mean_free_path_along_worst_axis_1e-16_ohm_m2": 19.3, "spin_polarisation_of_current_percent": -37}, "ground_state": {"method": "r²SCAN", "program": "dft", "energy_above_hull_meV_per_atom": 50, "magnetic_order": "ferrimagnetic", "kind_of_order_is_decided_in_this_method": false}, "notes_on_the_results": {"notes": ["The plasma frequency is 4.30 eV along b, 3.92 along [10−1] and 2.73 at 24° from [101], with a root mean square of 3.71.", "The resistivity times λ is 8.49 × 10⁻¹⁶ Ω m² along b, 10.6 at 2° from [10−1] and 19.3 at 26° from [101], with a harmonic mean of 11.3.", "The mean plasma frequency is 2.08 eV for the majority spin and 3.07 eV for the minority spin, which add in squares. In these sums the two spins have 0.58 and 0.33 states per eV and atom, with root-mean-square velocities of 1.96 and 3.80 × 10⁵ m/s. With one relaxation time, the current's spin polarisation is 37%, in favour of the minority spin.", "The remaining notes are on the crystal's structure and ground state.", "The magnetic order is undecided, since the lowest states are too close to rank with confidence."]}, "run_times": {"this_property": ["r²SCAN single point with band energies, 32 runs (12 atoms, 576 k-points, spin-polarised): from 42 s (bands at 368 k-points) to 3.3 min (bands at 427 k-points) on 16 vCPUs, summing to 61 min.", "BoltzTraP2, band interpolation and Boltzmann transport, 4 runs (12 atoms): from 6 s (20 bands, 138 irreducible k-points) to 48 s (22 bands, 2,648 irreducible k-points) on 4 vCPUs (AMD EPYC), summing to 74 s.", "BoltzTraP2, band interpolation and Boltzmann transport (12 atoms, 22 bands, 7,257 irreducible k-points): 2.3 min on 32 vCPUs (AMD EPYC).", "Together these used 18 vCPU-hours."]}}